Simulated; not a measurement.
{"formula": "NiZn8Ga2", "space_group": "C2/m", "property": "relaxed structure and formation energy", "method": {"name": "r²SCAN", "program": "dft", "known_error": "On alloys and other crystals with few anions or none in our tests, it missed measured formation enthalpies by 0.05 eV per atom and volumes by 1.5% on average. Its competing phases and elements may have used any of our builds. Put on one zero, their energies agreed within 0.13 meV per atom in nine of ten, but about one magnetic run in fifty ended in another state."}, "notes": ["DFT took every step of the relaxation. No distortion of lower symmetry was looked for, except any that an order of spins or orbitals brings, so the crystal may be unstable against one.", "The hull is built from a list of measured and predicted phases of these elements, in the same method. Most of those were relaxed by a learned potential and then loosely by DFT, which in a few left the potential's cell as it was.", "In our tests the cohesive energies of 22 transition metals missed by 0.4 eV per atom on average, and a compound carries its elements' errors in proportion.", "The states at the Fermi level are averaged over about 0.1 eV.", "A label such as Zn1 counts that element's sites, in the structure's order.", "The formation energy is relative to ferromagnetic fcc Ni, hcp Zn and α-Ga.", "Our list of phases has no other structure of this formula, so none was compared."], "caution": "Some of these results are doubtful; see the notes after them.", "structure": {"cell": {"a": 16.997, "b": 4.2, "c": 4.794, "beta": 104.89}, "sites": [["Ni", "2a", 0, 0, 0], ["Zn", "4i", 0.0772, 0, 0.6183], ["Zn", "4i", 0.1457, 0, 0.1724], ["Zn", "4i", 0.2493, 0, 0.8438], ["Zn", "4i", 0.4794, 0, 0.7369], ["Ga", "4i", 0.3251, 0, 0.4362]], "relaxed_in": "r²SCAN", "before_relaxation": {"source": "a calculated one from the Alexandria database", "space_group": "C2/m", "cell": {"a": 17.116, "b": 4.191, "c": 5.024, "beta": 103.9}, "sites": [["Ni", "2a", 0, 0, 0], ["Zn", "4i", 0.0779, 0, 0.6273], ["Zn", "4i", 0.1452, 0, 0.1687], ["Zn", "4i", 0.2501, 0, 0.8451], ["Zn", "4i", 0.4816, 0, 0.7395], ["Ga", "4i", 0.3245, 0, 0.4414]]}}, "values": {"formation_energy_eV_per_atom": -0.01, "energy_above_hull_meV_per_atom": 92, "cohesive_energy_eV_per_atom": 2.02, "band_gap_eV": 0.0, "states_at_fermi_level_per_eV_per_atom": 0.23, "unenhanced_sommerfeld_coefficient_mJ_per_K2_per_mol_of_atoms": 0.54, "density_g_per_cm3": 7.24, "volume_Å3_per_atom": 15.03, "magnetic_order": "none", "dimensions_of_bonding": 3, "is_polar": false, "nearest_neighbours_Å": {"Ni–Zn": 2.4, "Zn–Zn": 2.44, "Zn–Ga": 2.6}, "neighbours": {"Ni": "10 Zn (8 at 2.40 to 2.51 and 2 at 2.92 Å)", "Zn1": "2 Ni at 2.51 and 2.92 Å, 8 Zn at 2.58 to 2.85 Å and 2 Ga at 2.73 Å", "Zn2": "1 Ni at 2.40 Å, 7 Zn at 2.61 to 3.10 Å and 3 Ga (2 at 2.77 and 1 at 2.99 Å)", "Zn3": "6 Zn at 2.58 to 2.85 Å and 4 Ga (1 at 2.60, 2 at 2.63 and 1 at 2.80 Å)", "Zn4": "2 Ni at 2.43 Å, 8 Zn at 2.44 to 3.10 Å and 1 Ga at 2.65 Å", "Ga": "10 Zn at 2.60 to 2.99 Å"}, "shortest_distances_of_other_pairs_Å": {"Ga–Ga": 3.48}, "lowest_mixture_of_other_formulas": [{"formula": "Zn", "share_of_atoms": 0.632}, {"formula": "Ni3Ga7", "space_group": "R-3m", "share_of_atoms": 0.26, "formation_energy_eV_per_atom": -0.337, "structure_is_from": "our own calculations"}, {"formula": "Ni3Zn22", "space_group": "C2/m", "share_of_atoms": 0.108, "formation_energy_eV_per_atom": -0.132, "structure_is_from": "the Materials Project"}], "energy_above_that_mixture_meV_per_atom": 92, "lower_form_from_a_second_start": {"space_group": "C2/m", "cell": {"a": 17.049, "b": 4.265, "c": 4.645, "beta": 105.96}, "sites": [["Ni", "2a", 0, 0, 0], ["Zn", "4i", 0.0749, 0, 0.5867], ["Zn", "4i", 0.1524, 0, 0.1836], ["Zn", "4i", 0.2517, 0, 0.838], ["Zn", "4i", 0.5583, 0, 0.8842], ["Ga", "4i", 0.3385, 0, 0.4604]]}}, "notes_on_the_results": {"notes": ["Started from a learned potential's guess instead, DFT relaxes the crystal into another form, with space group C2/m and 14.76 Å³ per atom, which is 16 meV per atom lower, and which the energy above the hull doesn't count.", "Neighbours in that form: Ni has 10 Zn at 2.47 to 2.67 Å. Zn1 has 6 Zn at 2.46 to 2.92 Å, 2 Ni at 2.58 and 2.67 Å and 2 Ga at 2.64 Å. Zn2 has 1 Ni at 2.50 Å, 8 Zn at 2.57 to 3.05 Å and 3 Ga (2 at 2.68 and 1 at 3.08 Å) [anticuboctahedron]. Zn3 has 4 Ga (1 at 2.59, 2 at 2.77 and 1 at 2.86 Å) and 8 Zn at 2.62 to 3.14 Å [anticuboctahedron]. Zn4 has 2 Ni at 2.47 Å, 6 Zn (5 at 2.51 to 2.80 and 1 at 3.14 Å) and 2 Ga at 2.68 and 3.07 Å. Ga has 11 Zn at 2.59 to 3.08 Å. The shortest Ga–Ga distance is 3.80 Å and Ni–Ga 3.82 Å.", "The other values and the later notes are of the crystal, and not of that form.", "No lower state came from starting with parallel or opposed spins."]}, "run_times": {"relaxation_and_ground_state": ["The learned potential PET-OMat, first guess at the structure, which DFT may not use (11 atoms): 16 s on 4 vCPUs (AMD EPYC).", "r²SCAN single point, 8 runs (11 atoms): from 17 s (240 k-points, light settings) to 28 s (64 k-points, spin-polarised) on 4 vCPUs (Intel Xeon), summing to 3.0 min.", "r²SCAN single point, 16 runs: from 6 s (11 atoms, 240 k-points, spin-polarised, light settings) to 47 s (22 atoms, 120 k-points, spin-polarised, light settings) on 16 vCPUs, summing to 4.7 min.", "r²SCAN relaxation, 5 runs (11 atoms): from 9 s (243 k-points, 8 steps) to 26 s (576 k-points, 7 steps) on 16 vCPUs, summing to 69 s.", "r²SCAN single point with band energies (11 atoms, 280 k-points, bands at 368 k-points): 9 s on 16 vCPUs (AMD EPYC).", "Together these used 1.8 vCPU-hours."]}}